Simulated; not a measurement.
{"formula": "AgCuSnSe4", "space_group": "Imma", "property": "magnetic ground state among collinear orders", "method": {"name": "r²SCAN", "program": "dft", "known_error": "On metals with no moment on V to Ni or in an f shell in our tests, it told rightly whether a magnet has a net moment or is an antiferromagnet in 4 of 7, gave moments to 7 of 18 that have no magnetic order, and made weak magnets' moments several times too large. Its competing phases and elements may have used any of our builds. Put on one zero, their energies agreed within 0.13 meV per atom in nine of ten, but about one magnetic run in fifty ended in another state."}, "notes": ["The moments are spins alone, and a site's is that within a sphere whose radius is about 0.4 of its atom's shortest bond.", "A label such as Se1 counts that element's sites, in the structure's order.", "The values with spin–orbit coupling rest on a further run, with no atom moved and the spins started along c. All the others leave it out."], "caution": "Some of these results are doubtful; see the notes after them.", "values": {"magnetic_order": "antiferromagnetic", "kind_of_order_is_decided_in_this_method": false, "net_moment_μB_per_formula_unit": 0.0, "site_moments_μB": {"Cu": [0.19, -0.19], "Se1": [0.08, -0.08], "Se2": [0.04, -0.04]}, "with_spin_orbit": {"sizes_of_spin_moments_μB": {"Cu": 0.17}}, "without_it_on_the_same_k_points": {"sizes_of_spin_moments_μB": {"Cu": 0.21}}, "list_of_orders": [{"order": "the ground state's order (spins opposed in none of the Cu–Cu pairs at 3.86 Å and all at 6.66 Å)", "energy_meV_per_magnetic_atom": -3.7}, {"order": "spins opposed in all of the Cu–Cu pairs at 3.86 Å and none at 6.66 Å", "energy_meV_per_magnetic_atom": -2.1}, {"order": "no moments", "energy_meV_per_magnetic_atom": 0}]}, "structure": {"cell": {"a": 7.714, "b": 7.979, "c": 10.671}, "sites": [["Ag", "4e", 0, 0.25, 0.6456], ["Cu", "4c", 0.25, 0.25, 0.25], ["Sn", "4a", 0, 0, 0], ["Se", "8h", 0, 0.0348, 0.248], ["Se", "8i", 0.2423, 0.25, 0.0149]], "relaxed_in": "r²SCAN", "starting_structure": "a calculated one from the Alexandria database"}, "ground_state": {"method": "r²SCAN", "program": "dft", "energy_above_hull_meV_per_atom": 90}, "notes_on_the_results": {"notes": ["A second start reached a lower form with another magnetic state, so the kind of order isn't decided.", "By their coarse meshes of k-points, the list's energies can be several meV off.", "Started from a learned potential's guess instead, DFT relaxes the crystal into another form, with space group Imma and 24.20 Å³ per atom, which is 13 meV per atom lower, and which the energy above the hull doesn't count. That form has no moments.", "Spins are parallel out to 3.86 Å, and opposed in all of the Cu–Cu pairs at 6.66 Å and in all at 7.70 Å. The spins form alternating (001) layers, 5.3 Å apart. Only some starts reach its moments, and DFT often gives such a metal moments that the real one lacks, so this one's may not be real.", "This is the lowest state found from nine collinear starts. The list's distances and energies, per Cu, are from rougher runs with fewer k-points, on the structure relaxed from parallel spins. With the two compared states relaxed and with the full k-points, this state lies 4.5 meV per Cu below the state without moments."]}}